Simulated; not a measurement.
{"formula": "Ru2Ge3", "space_group": "P-4c2", "property": "pair of antisites", "of": {"defect": "Ge and Ru on each other's sites", "charge": 0}, "method": {"name": "r²SCAN supercell, relaxed in a fixed cell", "program": "dft", "known_error": "It wasn't checked against measurement; in our tests larger cells changed it by up to 0.52 eV, and may change it by more where the two atoms aren't neighbours or leave their sites."}, "notes": ["Two nearby atoms of unlike elements, from among Ge and Ru, were exchanged in a supercell of 80 atoms that repeats every 11.5 Å, and all atoms were relaxed in the fixed cell.", "Only the neutral defect was calculated, though in a crystal with a gap a charged one may cost less.", "An element's sites are numbered in the order in which the structure lists them.", "The remaining notes are on the crystal's structure and ground state.", "A real form can lie above another if it is made at high pressure or temperature. DFT can also misrank two forms, as r²SCAN puts rutile above anatase, and hcp Co above bcc.", "In an intermetallic compound, boride, carbide or silicide of a transition metal, the gap in r²SCAN can be too wide as well as too narrow."], "values": {"energy_to_exchange_two_nearby_atoms_eV": 4.64}, "structure": {"cell": {"a": 5.736, "c": 9.278}, "sites": [["Ru", "2a", 0, 0, 0.25], ["Ru", "2d", 0.5, 0.5, 0], ["Ru", "4i", 0, 0.5, 0.1233], ["Ge", "4e", 0.3265, 0.3265, 0.25], ["Ge", "8j", 0.1517, 0.2823, 0.9143]], "relaxed_in": "r²SCAN", "starting_structure": "a calculated one from the Materials Project"}, "ground_state": {"method": "r²SCAN", "program": "dft", "energy_above_hull_meV_per_atom": 6, "magnetic_order": "none"}, "notes_on_the_results": {"notes": ["The cheapest pair is Ge2–Ru3 (2.46 Å), whose exchange takes 4.64 eV.", "The mean distance to the atoms that were nearest to each site goes from 2.48 to 2.93 Å with Ru on Ge2's site (3 Ru and 1 Ge, which end at 2.44 to 3.58 Å) and from 2.50 to 2.64 Å with Ge on Ru3's site (5 Ge and 1 Ru, which end at 2.42 to 3.30 Å). Those atoms are each site's nearest before the swap, and needn't be so afterwards. The distances that shorten by 0.4 Å or more, to under 3.6 Å, are 1 Ge–Ru from 3.04 to 2.42 Å, 2 Ge–Ru from 3.12 to 2.56 Å, 2 Ge–Ru from 3.07 to 2.62 Å, 1 Ru–Ru from 4.02 to 3.05 Å, 1 Ge–Ru from 3.62 to 2.91 Å and 1 Ge–Ru from 3.62 to 3.21 Å. In all, 2 Ge and 1 Ru move by 0.6 to 1.0 Å.", "The crystal's gap in r²SCAN is 0.46 eV, and the swap leaves 2.0 empty states in it, about 0.3 eV above the valence band.", "The swap is set against the supercell relaxed without it, which lies 0.03 eV under the undistorted crystal. A learned potential (PET-OMat) gave DFT its first guesses, and found no other low minimum by pushing the atoms around this pair, leaving aside any in which it goes back. Also relaxed: Ge2–Ru1 (2.39 Å), 0.08 eV higher; Ge1–Ru2 (2.71 Å), 0.24 eV higher; Ge1–Ru3 (2.42 Å), 0.38 eV higher; Ge2–Ru2 (2.49 Å), 0.44 eV higher; Ge1–Ru1 (2.65 Å), 0.95 eV higher; Ge2–Ru3 (2.60 Å), 1.04 eV higher.", "The remaining notes are on the crystal's structure and ground state.", "The crystal lies 6 meV per atom above another structure of this formula, one from the Materials Project in space group Pbcn."]}, "run_times": {"this_property": ["The learned potential PET-OMat, relaxations of a supercell with an antisite pair (80 atoms, 7 defect positions): 2.5 min on 16 vCPUs (Intel Xeon).", "r²SCAN relaxation in a fixed cell, 9 runs (80 atoms, 2×2×2 k-mesh): from 57 s (7 steps) to 4.6 min (17 steps) on 16 vCPUs (AMD EPYC), summing to 25 min.", "r²SCAN single point, 16 runs (80 atoms): from 92 s (2×2×2 k-mesh, spin-polarised) to 4.1 min (32 k-points) on 16 vCPUs (AMD EPYC), summing to 38 min.", "r²SCAN single point (20 atoms, 32 k-points): 16 s on 4 vCPUs (AMD EPYC).", "Together these used 17 vCPU-hours.", "Its runs, timed or not, include those on the perfect crystal."]}}